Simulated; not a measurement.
{"formula": "SrYAgS3", "space_group": "P2_1/m", "property": "spin–orbit splittings at the band edges", "method": {"name": "r²SCAN with spin–orbit coupling", "program": "dft", "known_error": "In our tests on 11 semiconductors with no atom heavier than tellurium, r²SCAN's split-off energies were typically 5% under the measured ones (in Carrier and Wei, arXiv:cond-mat/0403409), while its gaps are usually too narrow, and its spin splittings have had only one test against measurement (Sakano et al., arXiv:1205.3005)."}, "notes": ["The bands, and so the gap, were made self-consistent with spin–orbit coupling, with no atom moved.", "The crystal has an inversion, which with time reversal keeps every level twofold, so no band's spins are split.", "Coordinates of k are in the reciprocal axes of the conventional cell.", "The remaining notes are on the crystal's structure and ground state.", "r²SCAN puts Cu's and Ag's filled d levels too high, so such a compound's gap is typically 0.6 to 1.1 eV too narrow, and can close."], "caution": "The crystal's structure or ground state is in some doubt; see the notes after the results.", "structure": {"cell": {"a": 8.208, "b": 4.027, "c": 8.9, "beta": 104.22}, "sites": [["Ag", "2e", 0.0955, 0.25, 0.0861], ["Sr", "2e", 0.1981, 0.25, 0.7373], ["Y", "2e", 0.6732, 0.25, 0.6651], ["S", "2e", 0.1042, 0.25, 0.3708], ["S", "2e", 0.5606, 0.25, 0.346], ["S", "2e", 0.7456, 0.25, 0.986]], "relaxed_in": "r²SCAN", "starting_structure": "a calculated one from the Alexandria database"}, "values": {"r²SCAN_gap_without_the_coupling_eV": 1.39, "r²SCAN_gap_with_the_coupling_eV": 1.39, "valence_top_at": "Γ", "conduction_bottom_at": "zone-boundary point k = (0, 0, 0.5)", "valence_spin_splitting_meV": 0, "valence_spin_splitting_coefficient_α_eV_Å": 0, "conduction_spin_splitting_meV": 0, "conduction_spin_splitting_coefficient_α_eV_Å": 0}, "ground_state": {"method": "r²SCAN", "program": "dft", "energy_above_hull_meV_per_atom": 22, "magnetic_order": "none"}, "notes_on_the_results": {"notes": ["Without the coupling, neither edge is a threefold level that lies clear of the other bands, so no split-off energy is given.", "The remaining notes are on the crystal's structure and ground state.", "Another structure of this formula, one from OQMD in space group C2/m, lies 19 meV per atom below the crystal."]}, "run_times": {"this_property": ["r²SCAN+SOC single point with band energies (12 atoms, 36 k-points, with a search for the band edges over many further k-points): 10 s on 16 vCPUs (AMD EPYC)."]}}